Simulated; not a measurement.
{"formula": "GdCo2B2C", "space_group": "I4/mmm", "property": "Mössbauer parameters", "of": {"nucleus": "155Gd"}, "method": {"name": "r²SCAN", "program": "dft", "known_error": "In our tests its isomer shifts missed 17 measured ones by 0.02 mm/s on average, of a range of 0.7."}, "notes": ["The parameters are for atoms at rest. Velocities are for the γ ray of 86.5 keV. The coupling is eQVzz, for the ground level's tabulated quadrupole moment Q of +1270 mb (Stone, IAEA, INDC(NDS)-0833, 2021).", "The isomer shift is against a source in SmPd₃, from the density at the nucleus by a straight line that is fitted to the measured shifts of 17 sites. Thirteen of those sites are in closely related silicides, and none is in an oxide. In our tests on three metals, Vzz was 0.4 to 1.6 times the measured one.", "Spin–orbit coupling is left out, which can move the gradients at and beside Gd. In our tests it moved some heavy elements' by next to nothing, and Bi's in Bi₂Se₃ by over half.", "The gradients are those of the magnetic state, whose order, uneven filling of the orbitals or slight distortion can give a site a gradient or an asymmetry that the structure's symmetry forbids.", "The remaining notes are on the crystal's structure and ground state.", "r²SCAN puts the magnetic metals Cr, Fe and Co too low in energy beside many of their compounds, so one that has been made can seem unstable, most of all where that element is among its competing phases.", "r²SCAN can give a metal moments that are too large, or that the real one lacks, and can choose the wrong order."], "structure": {"cell": {"a": 3.534, "c": 10.455}, "sites": [["Gd", "2a", 0, 0, 0], ["Co", "4d", 0, 0.5, 0.25], ["B", "4e", 0, 0, 0.3562], ["C", "2b", 0, 0, 0.5]], "relaxed_in": "r²SCAN", "starting_structure": "a calculated one from the Materials Project"}, "values": {"sites": {"Gd": {"isomer_shift_mm_per_s": 0.53, "quadrupole_coupling_mm_per_s": 6.12, "Vzz_1e21_V_per_m2": 13.9, "asymmetry": 0, "Vzz_axis": "along c"}}}, "ground_state": {"method": "r²SCAN", "program": "dft", "energy_above_hull_meV_per_atom": 41, "magnetic_order": "antiferromagnetic"}, "notes_on_the_results": {"notes": ["No hyperfine field is given, since in our tests at Eu and Gd its contact part was 3 to 8 times the whole measured field."]}, "run_times": {"this_property": ["r²SCAN single point with electric field gradients, 2 runs (12 atoms, spin-polarised): 47 s (726 k-points) and 75 s (1,352 k-points) on 16 vCPUs (AMD EPYC)."]}}